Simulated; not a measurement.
{"formula": "Ta2Ru3Sn2", "space_group": "R3m", "property": "Pockels effect", "method": {"name": "r²SCAN perturbation theory for χ⁽²⁾, the Raman tensors, the Born charges and the vibrations at Γ, in a clamped cell at 0 K and at low optical frequency", "program": "The DFT code, with our own scripts for combining those by Veithen, Gonze and Ghosez's formula", "known_error": "In our tests on three crystals whose gaps in r²SCAN are under 1.5 eV, CdSe's r was 0.9 times the measured one, GaAs's 1.4 times, and CuCl's had the wrong sign."}, "notes": ["r is in Voigt's notation, with x along a and z along c. Symmetry gives the entries that aren't listed, and all change sign in the inverted crystal.", "Each largest value is over all polarisations of the light and directions of the field. The field's sense, which isn't given, is the one that makes r positive, and its parts' signs follow that.", "A field E changes the refractive index n by −n³rE/2.", "The values leave out spin–orbit coupling.", "The remaining notes are on the crystal's structure and ground state.", "In an intermetallic compound, boride, carbide or silicide of a transition metal, the gap in r²SCAN can be too wide as well as too narrow."], "structure": {"cell": {"a": 4.431, "c": 21.524}, "sites": [["Ta", "3a", 0, 0, 0], ["Ta", "3a", 0, 0, 0.4939], ["Ru", "3a", 0, 0, 0.1239], ["Ru", "3a", 0, 0, 0.6198], ["Ru", "3a", 0, 0, 0.8724], ["Sn", "3a", 0, 0, 0.254], ["Sn", "3a", 0, 0, 0.743]], "relaxed_in": "r²SCAN", "starting_structure": "a calculated one from the Open Quantum Materials Database"}, "values": {"largest_r_pm_per_V": 2.32, "largest_n3r_pm_per_V": 267, "largest_n3r_over_the_permittivity_along_the_field_pm_per_V": 5.8, "of_the_largest_r": {"light_polarised": "along c", "field": "along c", "electrons_part_pm_per_V": 1.64, "ions_part_pm_per_V": 0.68, "clamped_permittivity_along_the_field": 46.0, "vibrations_that_give_most": [{"frequency_cm-1": 170, "part_pm_per_V": 0.76, "kinetic_energy": "48% on Sn, 29% on Ta and 22% on Ru"}, {"frequency_cm-1": 234, "part_pm_per_V": -0.31, "kinetic_energy": "84% on Ru and 15% on Sn"}, {"frequency_cm-1": 157, "part_pm_per_V": -0.28, "kinetic_energy": "84% on Ta and 12% on Ru"}]}, "r_pm_per_V": {"r33": -2.32, "r51": 1.06, "r13": 0.45, "r22": 0.14}, "electrons_parts_pm_per_V": {"r33": -1.64, "r51": 0.38, "r13": 0.36, "r22": -0.09}, "ions_parts_pm_per_V": {"r33": -0.68, "r51": 0.68, "r13": 0.1, "r22": 0.24}, "refractive_indices_for_light_polarised": {"across c": 5.02, "along c": 4.864}}, "ground_state": {"method": "r²SCAN", "program": "dft", "energy_above_hull_meV_per_atom": 0, "magnetic_order": "none"}, "notes_on_the_results": {"notes": ["The electrons' response keeps r²SCAN's own gap, which is about 0.7 eV on its k-mesh, though a mesh can miss the band edges. The cell is clamped, as above its acoustic resonances, so the part that a piezoelectric strain adds is left out.", "The product n³r is largest for about the same light and field as r.", "The ratio of n³r to the clamped permittivity along the field is largest for about the same light and field as r."]}, "run_times": {"this_property": ["r²SCAN DFPT Raman tensors and χ⁽²⁾ with their ground state (7 atoms, 5×5×5 k-mesh, 8×8×8 k-mesh for the density and further k-points of its own for the field's response): 1.9 min on 16 vCPUs (AMD EPYC).", "r²SCAN DFPT Γ-point phonons, permittivity and Born charges with their ground state (7 atoms, 196 k-points, further k-points of its own for the field's response): 32 s on 16 vCPUs (AMD EPYC).", "Together these used 39 vCPU-minutes."]}}